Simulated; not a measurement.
{"formula": "In4Br7", "space_group": "C2/c", "property": "electric field gradients and quadrupole couplings", "method": {"name": "r²SCAN+rVV10", "program": "dft", "known_error": "In our tests on 74 crystals, 83 quadrupole couplings of various elements lay typically 10% from the measured ones, and within 25% four times in five, though small ones can be far off."}, "notes": ["The gradients are for atoms at rest. Vzz is the tensor's principal value of largest size. A coupling is the size of eQVzz/h, for the isotope's tabulated quadrupole moment Q (Stone, IAEA, INDC(NDS)-0833, 2021). A site's number counts its element's sites in the structure's order.", "Spin–orbit coupling is left out, which can move the gradients at and beside In. In our tests it moved some heavy elements' by next to nothing, and Bi's in Bi₂Se₃ by over half.", "The remaining notes are on the crystal's structure and ground state.", "The gap of a halide in r²SCAN+rVV10 is typically 25 to 35% too narrow, by our tests."], "structure": {"cell": {"a": 13.104, "b": 7.484, "c": 30.871, "beta": 98.24}, "sites": [["In", "4c", 0.25, 0.25, 0], ["In", "4e", 0, 0.1934, 0.25], ["In", "8f", 0.0734, 0.2491, 0.4715], ["In", "8f", 0.1404, 0.2244, 0.6829], ["In", "8f", 0.2102, 0.2444, 0.8734], ["Br", "8f", 0.0156, 0.0109, 0.1492], ["Br", "8f", 0.0682, 0.3028, 0.9493], ["Br", "8f", 0.0738, 0.4696, 0.1626], ["Br", "8f", 0.1579, 0.1602, 0.7643], ["Br", "8f", 0.1589, 0.0257, 0.05], ["Br", "8f", 0.1851, 0.32, 0.34], ["Br", "8f", 0.2091, 0.4725, 0.5506]], "relaxed_in": "r²SCAN+rVV10", "starting_structure": "a calculated one from the Materials Project"}, "values": {"sites": {"In1": {"Vzz_1e21_V_per_m2": 1.01, "asymmetry": 0.69, "isotope": "115In", "quadrupole_coupling_size_MHz": 18.8, "highest_NQR_line_MHz": 3.01}, "In2": {"Vzz_1e21_V_per_m2": 1.9, "asymmetry": 0.14, "isotope": "115In", "quadrupole_coupling_size_MHz": 35.5, "highest_NQR_line_MHz": 5.9}, "In3": {"Vzz_1e21_V_per_m2": -0.85, "asymmetry": 0.54, "isotope": "115In", "quadrupole_coupling_size_MHz": 15.8, "highest_NQR_line_MHz": 2.57}, "In4": {"Vzz_1e21_V_per_m2": 3.44, "asymmetry": 0.62, "isotope": "115In", "quadrupole_coupling_size_MHz": 64.2, "highest_NQR_line_MHz": 10.4}, "In5": {"Vzz_1e21_V_per_m2": -2.84, "asymmetry": 0.48, "isotope": "115In", "quadrupole_coupling_size_MHz": 52.9, "highest_NQR_line_MHz": 8.65}, "Br1": {"Vzz_1e21_V_per_m2": 32.2, "asymmetry": 0.09, "Vzz_axis": "towards a neighbouring In", "isotope": "79Br", "quadrupole_coupling_size_MHz": 241, "highest_NQR_line_MHz": 121}, "Br2": {"Vzz_1e21_V_per_m2": 17.2, "asymmetry": 0.71, "Vzz_axis": "towards a neighbouring In", "isotope": "79Br", "quadrupole_coupling_size_MHz": 129, "highest_NQR_line_MHz": 69.5}, "Br3": {"Vzz_1e21_V_per_m2": 36.3, "asymmetry": 0.1, "Vzz_axis": "towards a neighbouring In", "isotope": "79Br", "quadrupole_coupling_size_MHz": 271, "highest_NQR_line_MHz": 136}, "Br4": {"Vzz_1e21_V_per_m2": 33.0, "asymmetry": 0.27, "Vzz_axis": "towards a neighbouring In", "isotope": "79Br", "quadrupole_coupling_size_MHz": 246, "highest_NQR_line_MHz": 125}, "Br5": {"Vzz_1e21_V_per_m2": 17.5, "asymmetry": 0.76, "Vzz_axis": "towards a neighbouring In", "isotope": "79Br", "quadrupole_coupling_size_MHz": 130, "highest_NQR_line_MHz": 71.2}, "Br6": {"Vzz_1e21_V_per_m2": 33.5, "asymmetry": 0.19, "Vzz_axis": "towards a neighbouring In", "isotope": "79Br", "quadrupole_coupling_size_MHz": 250, "highest_NQR_line_MHz": 126}, "Br7": {"Vzz_1e21_V_per_m2": 16.2, "asymmetry": 0.79, "Vzz_axis": "towards a neighbouring In", "isotope": "79Br", "quadrupole_coupling_size_MHz": 121, "highest_NQR_line_MHz": 66.7}}}, "ground_state": {"method": "r²SCAN+rVV10", "program": "dft", "energy_above_hull_meV_per_atom": 28, "magnetic_order": "none"}, "notes_on_the_results": {"notes": ["By Löwdin's projections, Br3's p orbital along the axis of Vzz holds 1.57 electrons, and the two across it 1.88 each on average; Br4's p orbital along the axis of Vzz holds 1.58 electrons, and the two across it 1.88 each on average; Br6's p orbital along the axis of Vzz holds 1.58 electrons, and the two across it 1.87 each on average. These counts move charge from anions to cations, so they compare only between sites with like neighbours, and to about 0.03 electron. In our tests such counts followed large changes of a gradient, but not always those of about 10%."]}, "run_times": {"this_property": ["r²SCAN+rVV10 single point with electric field gradients (44 atoms, 30 k-points): 39 s on 16 vCPUs (AMD EPYC).", "r²SCAN+rVV10 single point (44 atoms, 30 k-points): 69 s on 16 vCPUs (AMD EPYC).", "Together these used 29 vCPU-minutes."]}}